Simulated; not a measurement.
{"formula": "PuRh2", "space_group": "Fd-3m", "property": "surface energy and work function", "of": {"face": "(1 1 0)", "termination": "half a plane of PuRh, with Rh at 1.31 Å, PuRh at 2.65 Å, Rh at 3.98 Å, PuRh at 5.30 Å, Rh at 6.62 Å, PuRh at 7.96 Å and Rh at 9.30 Å beneath it as cut"}, "method": {"name": "r²SCAN on a slab", "program": "dft", "known_error": "In our r²SCAN tests on four faces of Fe and Ni, work functions were 0.25 to 1.0 eV too low, and Fe's mean surface energy matched measurement; other magnets' are untested."}, "notes": ["The slab was started in the crystal's magnetic order, and no other was tried at the face.", "Its f electrons can settle in other orbitals than the crystal's, which isn't checked directly. In our tests that moved a metal's surface energy by about 0.1 J/m², and made an oxide's far too high.", "The surface stress is rough: in our test on one face of a metal, it went from 0.8 to 1.9 N/m with the mesh and the thickness.", "The moments are sizes, for each element's outermost atoms, however deep those lie. Each is within a sphere whose radius is about 0.4 of its atom's shortest bond, so a change in that bond at the face changes the value by that alone.", "The cut leaves half of one plane on each side, and a face that ends in a whole plane can have very different values.", "The slab is bare and stoichiometric. A learned potential (PET-OMat) chose its cut and starting positions, from which r²SCAN relaxed it. A reconstruction may have been missed, and no other thickness was tried.", "The values leave out spin–orbit coupling.", "The remaining notes are on the crystal's structure and ground state.", "A partly filled 5f shell has several states in r²SCAN, and a calculation can end in one that is up to 0.1 eV per atom above the lowest, with another gap and another ranking of the magnetic orders. In our tests, r²SCAN's volumes for metals with moments on plutonium ran from 6% too small to 10% too large.", "The ground state's moments on plutonium are the spins alone, without the orbital moments that spin–orbit coupling brings. The real moments on plutonium, and their order, may be quite different, and in many such metals they vanish.", "DFT can miss strong correlation in the 5f bands of plutonium, so the real states at the Fermi level may be quite different.", "r²SCAN can give a metal moments that are too large, or that the real one lacks, and can choose the wrong order."], "caution": "Some of these results are doubtful; see the notes after them.", "structure": {"origin_choice": 2, "cell": {"a": 7.519}, "sites": [["Pu", "8a", 0.125, 0.125, 0.125], ["Rh", "16d", 0.5, 0.5, 0.5]], "relaxed_in": "r²SCAN", "starting_structure": "a measured one from the Crystallography Open Database", "slab": {"atoms": 24, "thickness_A": 10.6, "surface_cell": {"a": 5.32, "b": 7.51, "gamma": 90.0}}}, "values": {"surface_energy_J_per_m2": 1.78, "work_function_eV": 3.38, "tensile_surface_stress_averaged_over_directions_N_per_m": 3.1, "outer_atoms_move_out_from_slab_middle_A": {"Pu": -0.28, "Rh": -0.33}, "moment_within_spheres_of_topmost_atoms_μB": {"Pu": 4.38}, "their_moment_within_spheres_in_the_crystal_μB": {"Pu": 4.86}}, "ground_state": {"method": "r²SCAN", "program": "dft", "energy_above_hull_meV_per_atom": 0, "magnetic_order": "ferromagnetic", "kind_of_order_is_decided_in_this_method": false}, "notes_on_the_results": {"notes": ["Relaxing forms new Rh–Rh bonds of 2.95 Å in place of severed ones.", "It moves Rh atoms by up to 1.5 Å, so the values are of a face that has rearranged, and may no longer end as it was cut.", "The cut breaks 40.0 Pu–Rh (3.10 to 3.15 Å), 20.0 Rh–Rh (2.64 to 2.66 Å) and 10.0 Pu–Pu (3.23 to 3.27 Å) bonds per nm², for the two new faces together.", "Another cut of this face gives 1.84 J/m², as the mean of its two sides.", "Another cut of this face gives 1.73 J/m².", "The remaining notes are on the crystal's structure and ground state.", "The magnetic order is undecided, since an order that lay near or below parallel spins in rougher runs has no final run on this structure.", "A distortion to a lower symmetry shifts atoms by up to 0.03 Å, which is averaged out in the structure that is given.", "Spin–orbit coupling takes the ground state's density of states at the Fermi level from 1.13 to 1.44 per eV per atom. So large a change may come from a sharp peak, and is then unreliable."]}, "run_times": {"this_property": ["The learned potential PET-OMat, first guess at the structure, which DFT may not use (24 atoms): 9 s on 4 vCPUs (AMD EPYC).", "The learned potential PET-OMat, screening and relaxations of candidate slabs, 3 runs (at most 96 atoms): from 1.9 min (1 face) to 8.2 min (5 faces) on 16 vCPUs (AMD EPYC), summing to 14 min.", "r²SCAN relaxation in a fixed cell, with its SCF unconverged, 4 runs (72 atoms, 16 k-points, spin-polarised, cell with vacuum): 91 min to 3.8 h each on 32 vCPUs (Intel Xeon), summing to 12 h.", "r²SCAN relaxation in a fixed cell, with its SCF unconverged, 7 runs (spin-polarised, cell with vacuum): from 12 min (24 atoms, 35 k-points) to 3.4 h (48 atoms, 28 k-points) on 16 vCPUs, summing to 14 h.", "r²SCAN relaxation in a fixed cell, out of memory, 5 runs (spin-polarised, cell with vacuum): from 6 s (48 atoms, 28 k-points) to 10 s (72 atoms, 16 k-points) on 32 vCPUs (Intel Xeon), summing to 39 s.", "r²SCAN relaxation in a fixed cell, 2 runs (24 atoms, 35 k-points, spin-polarised, cell with vacuum, 8 steps): 52 to 71 min each on 16 vCPUs (Intel Xeon).", "r²SCAN relaxation in a fixed cell (24 atoms, 35 k-points, spin-polarised, cell with vacuum, 8 steps): 1.7 h on 32 vCPUs (Intel Xeon).", "r²SCAN single point, 2 runs (24 atoms, spin-polarised): 36 min (88 k-points, cell with vacuum) and 2.3 h (616 k-points) on 16 vCPUs (Intel Xeon).", "r²SCAN single point, 2 runs (24 atoms, 88 k-points, spin-polarised, cell with vacuum): 55 to 63 min each on 32 vCPUs (Intel Xeon).", "r²SCAN single point, with its SCF unconverged, 3 runs (24 atoms, spin-polarised): from 31 min (88 k-points, cell with vacuum) to 70 min (616 k-points) on 16 vCPUs (Intel Xeon), summing to 2.4 h.", "r²SCAN single point, out of memory (24 atoms, 616 k-points, spin-polarised): 3 s on 32 vCPUs (Intel Xeon).", "Together these used 853 vCPU-hours.", "These runs were for 8 cuts of its faces together."]}}